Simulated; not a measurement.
{"formula": "NaBaNiH3", "space_group": "P6_3/mmc", "property": "Bader charges", "method": {"name": "r²SCAN, with Bader's analysis of the density", "program": "our DFT code", "known_error": "In our tests on over 100 crystals, our DFT code's and VASP's mean charges of an element differed by 0.01 e in the median, and by about 0.3 e at most, in perchlorates, where our DFT code's match a calculation with all the electrons."}, "notes": ["A Bader charge is not an oxidation state: in a salt it's usually smaller, and in an alloy it also counts how the atoms share the space.", "Our own script averages the atoms' charges, and gives any maximum of the density on a bond between two like atoms of a non-metal or metalloid to those atoms.", "The remaining notes are on the crystal's structure and ground state.", "The gap in r²SCAN is typically 20 to 30% too narrow, by our tests."], "values": {"mean_charges_e": {"Na": 0.81, "Ba": 1.22, "Ni": -0.23, "H": -0.6}, "mean_basin_volumes_Å3": {"Na": 9.3, "Ba": 27.3, "Ni": 17.8, "H": 10.7}}, "structure": {"cell": {"a": 5.894, "c": 5.75}, "sites": [["Na", "2a", 0, 0, 0], ["Ba", "2c", "1/3", "2/3", 0.25], ["Ni", "2d", "1/3", "2/3", 0.75], ["H", "6h", 0.8212, 0.6424, 0.25]], "relaxed_in": "r²SCAN", "starting_structure": "a calculated one, made by putting other elements into a structure from the Materials Project or the Crystallography Open Database and relaxing it with the learned potential PET-OMat"}, "ground_state": {"method": "r²SCAN", "program": "our DFT code", "energy_above_hull_meV_per_atom": 43, "magnetic_order": "none"}, "run_times": {"this_property": ["Our DFT code, r²SCAN single point with Bader charges (12 atoms, 7×7×7 k-mesh): 18 s on 4 vCPUs (Intel Xeon)."]}}